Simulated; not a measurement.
{"formula": "Na3CeSc3Se8", "space_group": "R-3m", "property": "refractive index and optical absorption", "method": {"name": "r²SCAN+rVV10 by independent particles, moved to HSE06's gap, without excitons, local fields, phonons or spin–orbit coupling", "program": "dft", "known_error": "In our tests on 54 crystals with direct gaps over 1.2 eV, it missed the refractive index measured below the gap by 3% on average, while Abbe numbers were about a quarter too high, and absorption near the edge was often only half the measured."}, "notes": ["r²SCAN+rVV10 misplaces the f levels of Ce, so the transitions from or to them are unreliable.", "The onsets share the error of HSE06's gap. In our three tests on gaps that end in an empty f level, HSE06 without spin–orbit coupling lay 0 to 1.1 eV above the measured optical gap.", "The remaining notes are on the crystal's structure and ground state.", "r²SCAN leaves the 4f electron of trivalent Ce at the Fermi level, which can make an insulator a metal. A partly filled 4f shell has several states in r²SCAN, and a calculation can end in one that is up to 0.1 eV per atom above the lowest."], "caution": "Some of these results are doubtful; see the notes after them.", "structure": {"cell": {"a": 7.909, "c": 20.458}, "sites": [["Na", "9d", 0.5, 0, 0.5], ["Ce", "3a", 0, 0, 0], ["Sc", "9e", 0.5, 0, 0], ["Se", "6c", 0, 0, 0.2596], ["Se", "18h", 0.1595, 0.8405, 0.5914]], "relaxed_in": "r²SCAN+rVV10", "starting_structure": "a calculated one from the Alexandria database"}, "values": {"refractive_index_at_long_wavelengths": 2.53, "electronic_permittivity": 6.39, "refractive_index_at_589_nm": 2.85, "refractive_index_at_589_nm_by_polarisation": {"across c": 3.0, "along c": 2.51}, "birefringence_at_long_wavelengths": 0.279, "birefringence_at_589_nm": 0.483, "abbe_number": null, "onset_of_direct_absorption_at_1_per_μm_eV": 2.36, "onset_above_band_gap_eV": 0.43, "onset_of_direct_absorption_at_10_per_μm_eV": 2.59, "direct_absorption_at_589_nm_per_μm": 0.15, "efficiency_of_an_ideal_solar_cell_0.5_μm_thick_by_direct_absorption_percent": 13.6}, "ground_state": {"method": "r²SCAN+rVV10", "program": "dft", "energy_above_hull_meV_per_atom": 46, "magnetic_order": "none"}, "notes_on_the_results": {"notes": ["Every transition is moved up by 0.94 eV, which makes the least direct gap 2.00 eV, as in HSE06. The band gap in HSE06 is 1.93 eV, and without phonons nothing is absorbed between the two.", "The transition across r²SCAN+rVV10's least direct gap, at Γ, is forbidden or nearly so: its Kane energy 2|p|²/m is under 0.01 eV. The first transition at that point whose mean Kane energy is 1 eV or more lies 1.53 eV higher.", "Direct absorption that is under 1 per μm, but can still matter in a thick piece, begins at the least direct gap of 2.00 eV.", "The polarisations' onsets lie close together: their spread, from where one reaches 1 per μm to where all do, is 0.08 eV.", "Up to 9 eV, the mean ε₂, smoothed by 0.1 eV, has 5 peaks, of which the lowest in energy and the most prominent are 3.8 at 2.8 eV, 11 at 3.9 eV, 8.6 at 5.7 eV and 6.6 at 6.6 eV.", "Light of 589 nm lies above the direct gap, so the index there is the real part of a complex one, which we haven't tested and which can change fast with the wavelength. The mean index rises by 0.5484 from 656 to 486 nm, for an Abbe number of 3.4, which doesn't count, since the crystal absorbs at or near those wavelengths.", "Sunlight (AM1.5G) offers 16.3 mA/cm² above the band gap of 1.93 eV, of which a film 500 nm thick on a mirror, with no reflection at its front, absorbs 9.2 by direct transitions. With only the radiative loss of a perfect absorber with that gap, a film's efficiency would be 13.6%.", "Spin–orbit coupling, which is left out, narrows the least direct gap by 0.16 eV, and may move the onsets by as much. The absorption at 589 nm could then be much stronger.", "The remaining notes are on the crystal's structure and ground state.", "At its size, the gap in r²SCAN+rVV10 is typically 20 to 40% too narrow, by our tests, and can be under half the real one.", "Its Ce comes out tetravalent, with no moment, which is doubtful in a compound without N, O, F or Cl: in our tests Ce was trivalent in all 30 such compounds that had a gap and a measured structure, though most of their formulas ask for that. So the real crystal, if it exists, may have moments on Ce, and then a narrower gap or none, whatever the method's usual error."]}, "run_times": {"this_property": ["HSE06 single point with band energies (15 atoms, 50 k-points, bands at 2 k-points): 4.1 min on 16 vCPUs (Intel Xeon).", "r²SCAN+rVV10 single point with independent-particle optics (15 atoms, 4×4×4 k-mesh, 195 bands, k·p interpolation between the k-points): 2.2 min on 4 vCPUs (Intel Xeon).", "r²SCAN+rVV10 single point with independent-particle optics (15 atoms, 4×4×4 k-mesh, 1 k-point for the optics, 50 empty bands): 74 s on 4 vCPUs (Intel Xeon).", "Together these used 80 vCPU-minutes."]}}